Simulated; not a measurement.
{"formula": "LaScCu2", "space_group": "P4/mmm", "property": "relaxed structure and formation energy", "method": {"name": "r²SCAN", "program": "dft", "known_error": "On alloys and other crystals with few anions or none in our tests, it missed measured formation enthalpies by 0.05 eV per atom and volumes by 1.5% on average. Its competing phases and elements may have used any of our builds. Put on one zero, their energies agreed within 0.13 meV per atom in nine of ten, but about one magnetic run in fifty ended in another state."}, "notes": ["A learned potential took the relaxation's first steps, and DFT finished it. No distortion of lower symmetry was looked for, except any that an order of spins or orbitals brings, so the crystal may be unstable against one.", "The hull is built from a list of measured and predicted phases of these elements, in the same method. Most of those were relaxed by a learned potential and then loosely by DFT, which in a few left the potential's cell as it was.", "In our tests the cohesive energies of 22 transition metals missed by 0.4 eV per atom on average, and a compound carries its elements' errors in proportion.", "The states at the Fermi level are averaged over about 0.1 eV.", "The formation energy is relative to double hcp La, hcp Sc (ferromagnetic in r²SCAN, unlike the real metal; the moments lower that metal by about 40 meV per Sc atom) and fcc Cu."], "values": {"formation_energy_eV_per_atom": -0.174, "energy_above_hull_meV_per_atom": 42, "cohesive_energy_eV_per_atom": 4.11, "band_gap_eV": 0.0, "states_at_fermi_level_per_eV_per_atom": 0.75, "unenhanced_sommerfeld_coefficient_mJ_per_K2_per_mol_of_atoms": 1.77, "density_g_per_cm3": 6.41, "volume_Å3_per_atom": 20.14, "magnetic_order": "none", "dimensions_of_bonding": 3, "is_polar": false, "nearest_neighbours_Å": {"Sc–Cu": 2.76, "La–Cu": 3.22}, "neighbours": {"La": "8 Cu at 3.22 Å, 4 La at 3.37 Å and 2 Sc at 3.55 Å", "Sc": "8 Cu at 2.76 Å, 4 Sc at 3.37 Å and 2 La at 3.55 Å", "Cu": "4 Sc at 2.76 Å, 5 Cu (1 at 2.78 and 4 at 3.37 Å) and 4 La at 3.22 Å"}, "lowest_mixture_of_other_formulas": [{"formula": "LaCu", "space_group": "Pnma", "share_of_atoms": 0.5, "formation_energy_eV_per_atom": -0.162, "structure_is_from": "the Materials Project"}, {"formula": "ScCu", "space_group": "Pm-3m", "share_of_atoms": 0.5, "formation_energy_eV_per_atom": -0.27, "structure_is_from": "the Materials Project"}], "energy_above_that_mixture_meV_per_atom": 42}, "structure": {"cell": {"a": 3.37, "c": 7.096}, "sites": [["La", "1a", 0, 0, 0], ["Sc", "1b", 0, 0, 0.5], ["Cu", "2h", 0.5, 0.5, 0.3044]], "relaxed_in": "r²SCAN", "before_relaxation": {"source": "a calculated one from the Alexandria database", "space_group": "P4/mmm", "cell": {"a": 3.395, "c": 7.108}, "sites": [["La", "1a", 0, 0, 0], ["Sc", "1b", 0, 0, 0.5], ["Cu", "2h", 0.5, 0.5, 0.3015]]}}, "notes_on_the_results": {"notes": ["Another structure of this formula, one built by analogy with a form of LuScCu₂, in space group Fm-3m, lies 74 meV per atom above the crystal.", "No lower state came from starting with parallel or opposed spins. The first, coarse run had moments, which died in the relaxation."]}, "run_times": {"relaxation_and_ground_state": ["The learned potential PET-MAD, first guess at the structure, which DFT may not use (4 atoms): 10 s on 4 vCPUs (AMD EPYC).", "r²SCAN single point, 11 runs: from 4 s (4 atoms, 512 k-points, light settings) to 19 s (8 atoms, 192 k-points, spin-polarised, light settings) on 4 vCPUs (AMD EPYC), summing to 1.8 min.", "r²SCAN relaxation, 2 runs (4 atoms, 486 k-points, spin-polarised, 5 steps): 16 to 17 s each on 4 vCPUs (AMD EPYC).", "r²SCAN relaxation (4 atoms, 2,700 k-points, 5 steps): 11 s on 16 vCPUs (AMD EPYC).", "r²SCAN single point with band energies (4 atoms, 512 k-points, bands at 256 k-points): 11 s on 4 vCPUs (AMD EPYC).", "Together these used 14 vCPU-minutes."]}}